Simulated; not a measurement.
{"formula": "WCo5", "space_group": "P-62m", "property": "Bader charges", "method": {"name": "r²SCAN, with Bader's analysis of the density", "program": "our DFT code", "known_error": "In our tests on over 100 crystals, our DFT code's and VASP's mean charges of an element differed by 0.01 e in the median, and by about 0.3 e at most, in perchlorates, where our DFT code's match a calculation with all the electrons."}, "notes": ["Sites are numbered by element in the order of the structure's list, and are given only where an element's atoms differ by 0.05 e or more.", "A Bader charge is not an oxidation state: in a salt it's usually smaller, and in an alloy it also counts how the atoms share the space.", "Our own script averages the atoms' charges, and gives any maximum of the density on a bond between two like atoms of a non-metal or metalloid to those atoms.", "Electrons between the atoms, as in an electride, count as an atom's unless the density has a maximum there.", "The values leave out spin–orbit coupling.", "The remaining notes are on the crystal's structure and ground state.", "r²SCAN puts the magnetic metals Cr, Fe and Co too low in energy beside many of their compounds, so one that has been made can seem unstable, most of all where that element is among its competing phases.", "r²SCAN can give a metal moments that are too large, or that the real one lacks, and can choose the wrong order."], "values": {"mean_charges_e": {"W": 0.63, "Co": -0.13}, "charges_of_unlike_sites_e": {"Co1": -0.2, "Co2": -0.08}, "mean_basin_volumes_Å3": {"W": 13.8, "Co": 10.8}}, "structure": {"cell": {"a": 4.378, "c": 4.094}, "sites": [["W", "1a", 0, 0, 0], ["Co", "2c", "1/3", "2/3", 0], ["Co", "3g", 0.3497, 0, 0.5]], "relaxed_in": "r²SCAN", "starting_structure": "a calculated one from the Alexandria database"}, "ground_state": {"method": "r²SCAN", "program": "our DFT code", "energy_above_hull_meV_per_atom": 169, "magnetic_order": "ferromagnetic"}, "run_times": {"this_property": ["Our DFT code, r²SCAN single point with Bader charges (6 atoms, 12×12×12 k-mesh, spin-polarised): 2.5 min on 4 vCPUs (Intel Xeon)."]}}